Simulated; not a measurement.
{"formula": "Ca2RhIrSn4", "space_group": "Amm2", "property": "Mössbauer parameters", "of": {"nucleus": "119Sn"}, "method": {"name": "r²SCAN", "program": "dft", "known_error": "In our tests its isomer shifts missed 27 measured ones by 0.12 mm/s on average, and its splittings were typically a quarter off, and too large for tin(II)."}, "notes": ["The parameters are for atoms at rest. Velocities are for the γ ray of 23.87 keV. The splitting has the sign of eQVzz, for the excited level's tabulated quadrupole moment Q of −132 mb (Stone, IAEA, INDC(NDS)-0833, 2021). A site's number counts its element's sites in the structure's order.", "The isomer shift is against CaSnO₃ or SnO₂, from the density at the nucleus by a straight line that is fitted to the measured shifts of 27 sites. How well it ranks similar crystals hasn't been tested.", "Spin–orbit coupling is left out, which can move the gradients at and beside Ir and Sn. In our tests it moved some heavy elements' by next to nothing, and Bi's in Bi₂Se₃ by over half."], "structure": {"cell": {"a": 7.526, "b": 4.344, "c": 10.875}, "sites": [["Ca", "2a", 0, 0, 0], ["Ca", "2b", 0.5, 0, 0.1338], ["Rh", "2a", 0, 0, 0.2771], ["Ir", "2b", 0.5, 0, 0.8555], ["Sn", "4c", 0.2021, 0, 0.7107], ["Sn", "4c", 0.2963, 0, 0.4202]], "relaxed_in": "r²SCAN", "starting_structure": "a calculated one from the Open Quantum Materials Database"}, "values": {"sites": {"Sn1": {"isomer_shift_mm_per_s": 1.81, "quadrupole_splitting_mm_per_s": -1.15, "Vzz_1e21_V_per_m2": 13.6, "asymmetry": 0.35, "Vzz_axis": "at 63° to its shortest bond (to Ir)"}, "Sn2": {"isomer_shift_mm_per_s": 1.79, "quadrupole_splitting_mm_per_s": -1.23, "Vzz_1e21_V_per_m2": 14.8, "asymmetry": 0.22, "Vzz_axis": "along c"}}, "mean_isomer_shift_mm_per_s": 1.8}, "ground_state": {"method": "r²SCAN", "program": "dft", "energy_above_hull_meV_per_atom": 2, "magnetic_order": "none"}, "notes_on_the_results": {"notes": ["By Löwdin's projections, Sn1's valence shell holds 1.38 s and 2.80 p electrons, of which the p orbital along the axis of Vzz holds 0.85 electrons, and the two across it 0.98 each on average; Sn2's valence shell holds 1.39 s and 2.80 p electrons, of which the p orbital along the axis of Vzz holds 0.84 electrons, and the two across it 0.98 each on average. These counts move charge from anions to cations, so they compare only between sites with like neighbours, and to about 0.03 electron. In our tests an imbalance of under 0.2 electron followed the gradient poorly. In a few test crystals an s electron was worth about +3.6 mm/s of shift, and a p electron −0.4."]}, "run_times": {"this_property": ["r²SCAN single point with electric field gradients, 2 runs (8 atoms): 19 s (1,080 k-points) and 29 s (2,240 k-points) on 16 vCPUs (AMD EPYC).", "r²SCAN single point (8 atoms, 540 k-points): 44 s on 4 vCPUs (AMD EPYC).", "Together these used 16 vCPU-minutes."]}}